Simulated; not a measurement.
{"film": "amorphous InGaZnO₄ of low density (5.24 g/cm³)", "defect": "one H in an oxygen vacancy", "series": "Single H atoms in oxygen vacancies in amorphous InGaZnO₄ of low density (5.24 g/cm³), from site to site", "method": "Plane-wave PAW DFT in our DFT code, at the one k-point (¼, ¼, ¼) and at the film's own fixed lattice. r²SCAN found the structures, with the middle of a smooth cutoff at 330 eV in the searches and then at 540 eV. HSE06, DD-PBE0 and HISS are single points at those structures, at 510 eV. DD-PBE0 has 1/ε∞ = 0.307 of exact exchange, by the film's calculated ε∞, and HISS is a double range-separated hybrid. An even number of electrons was relaxed without spin, and then tested for a lower magnetic state in r²SCAN, but in the hybrids only at saddles with a narrow gap. \"HSE06, relaxed\" is no single point, but has each structure converged again in HSE06. At each charge DFT relaxed starting structures about the site, and for a full shell that stayed there a learned potential proposed more. The lowest form at the site was taken, which needn't be the lowest in the cell. Where hops were searched, it then settled, step by step, into any lower minimum that it reaches with its electrons kept, either over less than 0.2 eV or, if that minimum is no hop away, by a way no higher than its lowest hop. Values are for the settled form unless they say otherwise. Only forms with the H on metal were searched, and a hydroxyl beside trapped electrons may lie lower. Further electrons count as the defect's if a metal within 4.2 Å of the H has a good share of them, so their trap may be a new bond beside it. Some starts at −1 moved metals or an O by 1 to 3 Å to make room for one, and how fast such a form arises is unknown. The learned potential followed up only the first round of those starts, and only where that gave a new or lower form. A formation energy has the Fermi level at the conduction edge, counts O from ½O₂ and H from ½H₂ at rest, and has Kumagai and Oba's correction for a charge's images. A level (q/q′) is the Fermi level at which those charges tie. Levels are counted from the same method's conduction edge in the perfect cell, with its atoms at rest, so a negative one is in the gap and a positive one in the band. That edge is at Γ, from a 2×2×2 mesh. Electrons that spread over more than a quarter of the atoms are the band's, and give no value. Atoms' shares and charges, lengths and harmonic wavenumbers are r²SCAN's. A free energy adds the ideal gas and three modes for each atom that comes or goes, and no other change in the film's vibrations or edges. To see whether the glass itself had relaxed, each full shell's form was undone, with any missing O put back in the best of up to 25 holes. A form one hop away wasn't, and may include such a gain. It's the end of one of the lowest few hops, and others may end lower. In, Ga and Zn count as bonded to O within 2.65, 2.35 and 2.5 Å, and to H within 2.45, 2.2 and 2.25. A bond to O is broken or made if it passes that by 0.15 Å on both sides. Coordinates are in Å from the O, the vacant site, the H or the middle of two H.", "film's_making": "The film is modelled by 8 cubic, periodic and stoichiometric cells of 168 atoms, with no surface and no hydrogen of their own. A learned potential cooled each from a melt, at 10 K/ps from 1,900 to 700 K, in a swollen box that it then released, which left it less dense, with wider voids. r²SCAN relaxed the cells to zero pressure, though a cube keeps a shear stress of about 1 GPa, and aged them: it put a vacancy (neutral, and +2) or a proton at each O, or a hydride beside each metal atom, relaxed, undid that and relaxed again, and kept any form that was over 0.04 eV lower with no O–O or metal–metal bond. A wider search can still find lower ones. A sputtered or ALD film isn't made so, and its structure may differ.", "known_errors": "At 34 sites r²SCAN's search was repeated with twice the effort and another seed. Of their 60 forms, 49 kept their energy within 0.05 eV. Seven came out lower, by up to 0.4 eV (about 30% of r²SCAN's gap), and four higher, by up to 0.75. Forms in five compositions were relaxed again in cells eight times as large, in r²SCAN at the lower cutoff and with no new search. Some bare vacancies then gave their electrons to the band, and fell by 0.4 to 1.5 eV (30% of r²SCAN's gap or more), so the small cell can hold forms that a film wouldn't. They were all three neutral ones whose filled level lay within 0.3 eV of the conduction edge, three of 13 from there to 0.7, and seven of nine at +1 within 0.6, but none of 13 deeper forms. With electrons kept at the defect, 39 levels moved by 0.05 eV (root mean square; 4% of that gap), and 81 formation energies by 0.06, but 20 others, in which more than five atoms move over 0.5 Å, by 0.18 (15%). At the same structures, 16 r²SCAN levels differed in VASP by 0.04 eV, and 40 formation energies by 0.07 (root mean squares; 3 and 5% of the gap). From each method's conduction edge, 29 levels lay on average 0.57 eV higher in r²SCAN than in the RPA with G₀W₀'s edge, and 0.40 higher in HSE06 (19 and 14% of G₀W₀'s gap). DD-PBE0's and HISS's differed from the RPA's by 2 and 5% of it (root mean squares), though their gaps are 17% wider. Those tests were made before starts that rearrange the film were added at −1. With about twice the starts, that form's energy then stayed within 0.05 eV at 11 of 16 sites, fell at two, by up to 0.7 eV (about half of r²SCAN's gap), and rose at three, by up to 0.5. In cells eight times as large, 20 forms with two electrons trapped beside one H were relaxed again too. Five of the nine whose filled level lay over r²SCAN's conduction edge or within 0.3 eV of it gave them to the band, but none of 11 deeper ones. With their electrons kept, their levels moved by 0.05 eV (root mean square; 3% of r²SCAN's gap). ", "lab_check": "We found no measured thermodynamic level or formation energy of this defect in an amorphous film, so those and their trends with composition are unchecked. In crystalline ZnO, r²SCAN makes H on an O site a shallow donor, as is observed. Five of hydrogen's harmonic wavenumbers in crystalline ZnO and In₂O₃ were 5.3% from measured ones in r²SCAN (root mean square, with the stretches' anharmonicity taken out), which just misses our bar of 5%. This defect's two were 8% low and 5% high. HSE06's gap of amorphous InGaZnO₄ is 21% under measured ones, and DD-PBE0's and HISS's are 8 to 9% over.", "cell": {"atoms": "In24 Ga24 Zn24 O96", "side_Å": 13.11, "film's_density_g/cm³": 5.24}, "site": "cell 2, site 101 (InGa2Zn), an O that was chosen at random, apart from its cell's others", "that_O_in_the_perfect_film": {"its_metals_(and_how_many_O_each_has)": "Ga at 1.89 Å (4 O), Ga at 1.91 Å (5 O), Zn at 2.04 Å (4 O), In at 2.42 Å (5 O)", "Bader_charge_e": -1.31, "electron's_potential_energy_over_the_mean_at_O_eV": -0.69, "atoms_within_3.5_Å_xyz": "O 0.00 0.00 0.00; Ga -1.26 -0.46 1.33; Ga -0.59 1.45 -1.09; Zn -0.24 -1.88 -0.76; In 2.01 1.11 0.78; O 0.78 2.70 0.18; O -1.42 -2.30 1.05; O -2.81 0.39 0.87; O -2.04 0.67 -2.08; O 1.42 0.49 2.62; O 1.23 -2.76 0.07; O 0.64 1.90 -2.40; O -1.87 2.61 -0.27; O -1.26 -0.19 3.12"}, "cell's_gap_eV": {"r²SCAN": 1.27, "HSE06": 2.42, "DD-PBE0": 3.67, "HISS": 3.29, "HSE06, relaxed": 2.49}, "calculated_static_permittivity_in_the_correction": 10.0, "charges": [{"charge": "+1", "starting_structures": "26", "hydrogen_is": "H on metal", "hydrogen": [{"nearest_O_Å": 2.704, "its_metals": "Ga at 1.67 Å (3 O), Zn at 1.89 Å (3 O)", "Bader_charge_e": -0.47}], "from_the_chosen_site_Å": 0.68, "film's_change": {"furthest_move": "O by 1.07 Å", "move_over_0.5_Å": "1 O", "bonds_broken": "1 Ga–O and 1 Zn–O", "bonds_made": "2 Ga–O and 1 Zn–O"}, "atoms_within_3.5_Å_xyz": "H 0.00 0.00 0.00; Ga -0.57 1.41 -0.69; Zn -0.25 -1.88 -0.03; Ga -0.90 -0.35 2.29; O 0.81 0.34 2.56; O -2.01 0.78 -1.72; In 2.17 1.25 1.36; O 0.79 2.08 -1.80; O -2.41 0.43 1.55; O 1.33 -2.59 0.72; O -1.19 -2.14 1.79; O 0.97 2.83 0.83; O -1.33 -2.41 -1.47; O -1.71 2.60 0.20; Zn 2.42 0.95 -2.09", "H's_wavenumbers_cm⁻¹": [1492, 798, 663], "formation_energy_eV": {"r²SCAN": 3.71, "HSE06": 3.77, "DD-PBE0": 4.32, "HISS": 4.32}, "of_which_the_images'_correction_in_r²SCAN_eV": 0.14, "a_lower_form_one_hop_away": {"hop": "from H on metal to a hydroxyl", "barrier_in_r²SCAN_eV": 0.98, "formation_energy_eV": {"r²SCAN": 3.5, "HSE06": 3.51, "DD-PBE0": 4.15, "HISS": 4.33, "HSE06, relaxed": 3.58}}, "to_add_for_a_free_energy_eV": {"for its H, against 0.05 bar of H₂": {"100 °C": 0.3, "250 °C": 0.42}, "note": "Those two gases can't be in equilibrium together. In H₂, water sets a far lower potential for O, which wasn't calculated."}}, {"charge": "0", "starting_structures": "10, of which 7 gave electrons to the conduction band", "hydrogen_is": "H on metal", "hydrogen": [{"nearest_O_Å": 2.122, "its_metals": "Ga at 1.53 Å (3 O), Zn at 2.08 Å (3 O)", "Bader_charge_e": -0.42}], "trapped_electrons": {"of_the_highest_filled_level": "In with 4 O has 24% (and gains 0.37 e), In with 4 O has 4% (and gains 0.12 e)", "closest_of_those_metals": "In–In at 3.92 Å, against 3.75 in the perfect film"}, "from_the_chosen_site_Å": 0.55, "film's_change": {"furthest_move": "O by 2.32 Å", "move_over_0.5_Å": "2 O and 1 Zn", "bonds_broken": "1 In–O and 3 Zn–O", "bonds_made": "1 Ga–O and 3 Zn–O"}, "trapped_electrons'_Kohn–Sham_level_eV": {"r²SCAN": 0.08, "HSE06": -0.28, "DD-PBE0": -1.25, "HISS": -0.61, "HSE06, relaxed": -0.5}, "formation_energy_eV": {"r²SCAN": 5.25, "HSE06": 5.22, "DD-PBE0": 5.36, "HISS": 5.7, "HSE06, relaxed": 5.21}}, {"charge": "−1", "starting_structures": "69, of which 35 gave electrons to the conduction band, 2 trapped their charge elsewhere in the film and 2 went to another place or bonding", "hydrogen_is": "H on metal", "hydrogen": [{"nearest_O_Å": 2.051, "its_metals": "Ga at 1.52 Å (3 O), Zn at 1.94 Å (4 O)", "Bader_charge_e": -0.41}], "trapped_electrons": {"of_the_highest_filled_level": "In with 4 O has 29% (and gains 0.78 e), Zn with 3 O has 15% (and gains 0.30 e)", "closest_of_those_metals": "In–Zn at 2.86 Å, against 3.50 in the perfect film"}, "from_the_chosen_site_Å": 0.48, "film's_change": {"furthest_move": "O by 4.10 Å", "move_over_0.5_Å": "2 O, 3 Zn and 1 Ga", "bonds_broken": "1 Ga–O and 3 Zn–O", "bonds_made": "2 Ga–O and 3 Zn–O"}, "atoms_within_3.5_Å_xyz": "H 0.00 0.00 0.00; Ga -1.07 -0.36 1.01; Zn 0.52 -1.25 -1.39; O 1.11 0.55 -1.63; Ga -0.21 1.80 -1.87; In 2.23 1.42 0.58; O -2.58 0.62 0.64; O -1.31 -2.18 1.03; O 1.50 -2.34 -0.16; O -0.82 0.10 2.78; O -1.35 2.74 -0.72; O -1.00 -2.07 -2.28; Zn 0.46 1.59 2.81; O -1.77 1.01 -2.67; O 1.32 3.20 -0.07", "H's_wavenumbers_cm⁻¹": [2179, 720, 496], "trapped_electrons'_Kohn–Sham_level_eV": {"r²SCAN": -0.12, "HSE06": -0.64, "DD-PBE0": -1.66, "HISS": -1.04, "HSE06, relaxed": -0.76}, "formation_energy_eV": {"r²SCAN": 5.06, "HSE06": 4.77, "DD-PBE0": 4.36, "HISS": 4.79, "HSE06, relaxed": 4.7}, "of_which_the_images'_correction_in_r²SCAN_eV": 0.12, "to_add_for_a_free_energy_eV": {"note": "Those two gases can't be in equilibrium together. In H₂, water sets a far lower potential for O, which wasn't calculated."}}], "level_(+1/−1)_from_the_conduction_edge_eV": {"r²SCAN": 0.67, "HSE06": 0.5, "DD-PBE0": 0.02, "HISS": 0.24}, "that_level_with_the_lower_forms_one_hop_away_eV": {"r²SCAN": 0.78, "HSE06": 0.63, "DD-PBE0": 0.11, "HISS": 0.23, "HSE06, relaxed": 0.56}, "stable_charge_at_the_conduction_edge,_before_any_hop": {"r²SCAN": "+1", "HSE06": "+1", "DD-PBE0": "+1", "HISS": "+1"}, "those_methods_agree_on_it": true, "formation_energy_of_this_site's_vacancy_with_no_H,_before_any_settling_elsewhere,_by_charge_eV": {"+2": {"r²SCAN": 3.48, "HSE06": 3.58, "DD-PBE0": 4.65, "HISS": 4.5, "HSE06, relaxed": 3.73}, "0": {"r²SCAN": 4.22, "HSE06": 4.08, "DD-PBE0": 4.2, "HISS": 4.5, "HSE06, relaxed": 4.09}}, "energy_of_filling_it_from_H₂,_for_each_H,_with_electrons_at_the_conduction_edge_eV": {"from charge 0 to +1": {"r²SCAN": -0.5, "HSE06": -0.31, "DD-PBE0": 0.11, "HISS": -0.18}, "from charge +2 to +1": {"r²SCAN": 0.24, "HSE06": 0.19, "DD-PBE0": -0.33, "HISS": -0.17}}, "notes": ["At charge +1, relaxing in HSE06 led to another structure, with a move of 0.6 Å, so that has no value.", "At charge 0, in r²SCAN, HSE06 and relaxed HSE06, the highest filled level lies over the conduction edge or within 0.6 eV of it, so in a larger cell the band may take its electrons.", "At charge −1, in r²SCAN, the highest filled level lies over the conduction edge or within 0.3 eV of it, so in a larger cell the band may take its electrons.", "At charge −1, a start in which the vacancy or its H went to another place or bonding lay 0.4 eV lower in the search."], "note_on_the_runs": "A run of rough relaxations has up to four, with the time of all and the steps of the longest.", "run_times": ["rough r²SCAN relaxations of a search, in our DFT code, 27 runs (168 atoms): 51 to 892 s each on 8 vCPUs (AMD EPYC).", "relaxations with a learned potential, and not DFT, 2 runs (168 atoms): 7 to 8 s each on one shared H100.", "rough r²SCAN relaxations of a search, in our DFT code, 32 runs (168 atoms): 159 to 3,459 s each on 4 vCPUs (AMD EPYC, Intel Xeon).", "r²SCAN relaxation and single point, in our DFT code, 4 runs (168 atoms): 243 to 286 s each on 8 vCPUs (AMD EPYC, Intel Xeon).", "single points in HSE06, DD-PBE0, HISS, with the search for lower states, in our DFT code, 2 runs (168 atoms): 43 to 53 s each on one H200.", "HSE06 relaxation and single point, in our DFT code, 2 runs (168 atoms): 23 to 28 s each on one H200.", "r²SCAN force constants by finite differences, in our DFT code, 3 runs (168 atoms): 177 to 306 s each on 8 vCPUs (AMD EPYC).", "single points in HSE06, DD-PBE0, HISS, with the search for lower states, in our DFT code, 2 runs (168 atoms): 54 to 102 s each on one H100.", "HSE06 relaxation and single point, in our DFT code, 2 runs (168 atoms): 27 to 47 s each on one H100.", "the molecule O₂ in each method, in our DFT code (2 atoms): 46 s on one H200.", "the molecule H₂ in each method, in our DFT code (2 atoms): 47 s on one H200.", "single points in r²SCAN, HSE06, DD-PBE0, HISS, with the search for lower states, in our DFT code (168 atoms): 124 s on one H200.", "single points in HSE06, with the search for lower states, in our DFT code (168 atoms): 39 s on one H200."]}